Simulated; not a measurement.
{"formula": "Mg2Pd21P6", "space_group": "Fm-3m", "property": "orbital make-up of the electronic states", "method": {"name": "r²SCAN, with Löwdin's projections of the states", "program": "our DFT code", "known_error": "In our tests on 61 crystals, our DFT code and VASP agreed within 0.05 eV on a centre and 1 point on a share nine times in ten, but another choice of orbitals often changes a share by 10 to 60% of itself, and typically moves a centre by 0.1 eV, or by 0.3 for an early metal's d and 0.7 for a metal's p."}, "notes": ["Our DFT code projects the states on free atoms' orbitals, made orthogonal by Löwdin's method, and our own script averages over energy, so counts and shares are approximate.", "A shell's centre is the mean energy of the middle 80% of its filled states, over all its element's atoms, and its marks are the means around their 10% and 90% points. Its count includes its share of the bonds, so a formally empty shell has one too.", "Energies are from the Fermi level, and states are counted down to −12 eV, or −17 for P 3p. A shell may have gaps between its marks, so its centre is a mean and needn't be a level. Weight in a distant band can pull a mark far out, and the centre too.", "Densities of states are of both spins, and are converged to about 5%, except beside narrow peaks and in dips. Those at the Fermi level are averaged over about 0.1 eV, so beside a steep edge they take in its tail.", "The rest of the states lies in shells that aren't named, such as most elements' outer s, or in no orbital, as between the atoms. Most metals' empty p shells aren't projected on, so their neighbours' counts and shares take in part of that weight."], "values": {"filled_shells": {"Pd 4d": {"electrons_per_atom": 9.2, "centre_eV": -3.19, "lower_mark_eV": -5.4, "upper_mark_eV": -1.2}, "P 3p": {"electrons_per_atom": 3.5, "centre_eV": -5.59, "lower_mark_eV": -7.4, "upper_mark_eV": -1.1}}, "states_at_the_fermi_level_per_eV_per_atom": 0.28, "mean_states_per_eV_per_atom_in_ranges_from_the_fermi_level": {"−1.5 to 0 eV": 0.81, "−0.3 to 0 eV": 0.39, "0 to 0.3 eV": 0.24, "0 to 1.5 eV": 0.32}, "shares_at_the_fermi_level_percent": {"Pd 4d": 52, "P 3p": 17, "the rest": 30}, "states_at_the_fermi_level_per_eV_per_atom_of_its_element": {"Pd 4d": 0.21, "P 3p": 0.24}}, "structure": {"cell": {"a": 12.004}, "sites": [["Mg", "8c", 0.25, 0.25, 0.25], ["Pd", "4a", 0, 0, 0], ["Pd", "32f", 0.3829, 0.3829, 0.3829], ["Pd", "48h", 0, 0.1721, 0.1721], ["P", "24e", 0.2628, 0, 0]], "relaxed_in": "r²SCAN", "starting_structure": "a calculated one from the Alexandria database"}, "ground_state": {"method": "r²SCAN", "program": "our DFT code", "energy_above_hull_meV_per_atom": 2, "magnetic_order": "none"}, "notes_on_the_results": {"notes": ["Within 1.5 eV of the Fermi level the density of states, per eV and atom and averaged over about 0.1 eV, is highest (1.72) at −1.45 eV. Within 1.5 eV of the Fermi level it is lowest (0.22) at +0.15 eV."]}, "run_times": {"this_property": ["Our DFT code, r²SCAN single point with density of states (29 atoms, 5×5×5 k-mesh, 10×10×10 k-mesh for the density of states): 88 s on 16 vCPUs (Intel Xeon)."]}}